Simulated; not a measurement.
{"formula": "Na2Mn3I2Cl6", "space_group": "R-3m", "property": "refractive index and optical absorption", "method": {"name": "r²SCAN+U+rVV10 by independent particles, moved to HSE06's gap, without excitons, local fields, phonons or spin–orbit coupling", "program": "dft", "known_error": "We have no test on magnets, and in our tests on 54 other crystals with direct gaps over 1.2 eV, it missed the refractive index measured below the gap by 3% on average."}, "notes": ["In a magnet one shift for all transitions is crude, and those within an ion's own shell, which colour many such crystals, are missing. If p, d or f levels of I form a band edge, spin–orbit coupling mixes them, which can brighten a weak or forbidden transition, though not one that parity forbids, and can shrink the spread between polarisations.", "Spin–orbit coupling, which is left out, narrows the band gap by an estimated 0.20 eV, and may move the onsets by as much.", "The onsets share the error of HSE06's gap. We have no test on such salts of divalent manganese, and in our tests on ten ionic halides without moments, to which it gave 4 to 6 eV, HSE06 was 1.1 to 2.6 eV narrower than the measured band gap.", "The remaining notes are on the crystal's structure and ground state.", "In our tests on five chlorides and bromides, the gap in r²SCAN with a U was up to 1.5 eV too narrow.", "With spin–orbit coupling a gap in r²SCAN+U+rVV10 is usually too narrow, so it needn't be nearer the real one than the gap without.", "r²SCAN+U+rVV10 can choose the wrong magnetic order, or give one to a crystal that really has none."], "caution": "The crystal's structure or ground state is in some doubt; see the notes after the results.", "values": {"refractive_index_at_long_wavelengths": 1.83, "electronic_permittivity": 3.37, "refractive_index_at_589_nm": 1.88, "refractive_index_at_589_nm_by_polarisation": {"across c": 1.86, "along c": 1.9}, "birefringence_at_long_wavelengths": 0.03, "birefringence_at_589_nm": 0.035, "abbe_number": 29, "onset_of_direct_absorption_at_1_per_μm_eV": 4.11, "onset_above_band_gap_eV": 0.07, "onset_of_direct_absorption_at_10_per_μm_eV": 5.18, "direct_absorption_at_589_nm_per_μm": 0, "efficiency_of_an_ideal_solar_cell_0.5_μm_thick_by_direct_absorption_percent": 0.0}, "structure": {"cell": {"a": 7.641, "c": 20.527}, "sites": [["Na", "6c", 0, 0, 0.3422], ["Mn", "9d", 0.5, 0, 0.5], ["I", "6c", 0, 0, 0.0838], ["Cl", "18h", 0.1559, 0.8441, 0.2381]], "relaxed_in": "r²SCAN+U+rVV10 (U = 1.7 eV on Mn)", "starting_structure": "a calculated one, made by putting other elements into a structure from the Materials Project or the Crystallography Open Database and relaxing it with the learned potential PET-OMat"}, "ground_state": {"method": "r²SCAN+U+rVV10", "program": "dft", "energy_above_hull_meV_per_atom": 54, "magnetic_order": "antiferromagnetic"}, "notes_on_the_results": {"notes": ["Every transition is moved up by 0.60 eV, which makes the least direct gap 4.04 eV, as in HSE06. That is also its band gap.", "The transition across r²SCAN+U+rVV10's least direct gap is weak: its Kane energy 2|p|²/m is 0.03 eV, as a mean over polarisations. Several states lie at each end, and the Kane energy is summed over those at one end. The first transition at that point whose mean Kane energy is 1 eV or more lies 1.15 eV higher.", "Some polarisation reaches 1 per μm at 4.07 eV, and at 4.83 eV all of them do, a spread of 0.76 eV. By axis, it is first reached at 4.83 eV across c and 4.07 eV along c.", "Up to 11 eV, the mean ε₂, smoothed by 0.1 eV, has peaks of 4.1 at 6.6 eV, 4.1 at 8.2 eV, 4.3 at 8.9 eV and 4.1 at 10.1 eV.", "The remaining notes are on the crystal's structure and ground state.", "The ground state's band edges weren't searched for again with spin–orbit coupling, so its gap with that may be too wide."]}, "run_times": {"this_property": ["HSE06 single point with band energies (26 atoms, 16 k-points, bands at 2 k-points, spin-polarised): 93 s on 32 vCPUs (Intel Xeon).", "r²SCAN+U+rVV10 single point with independent-particle optics (26 atoms, 64 k-points, 293 bands, k·p interpolation between the k-points, spin-polarised): 1.7 min on 16 vCPUs (Intel Xeon).", "r²SCAN+U+rVV10 single point with independent-particle optics (26 atoms, 64 k-points, 1 k-point for the optics, 84 empty bands, spin-polarised): 52 s on 16 vCPUs (Intel Xeon).", "Together these used 90 vCPU-minutes."]}}